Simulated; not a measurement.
{"formula": "MnF3", "space_group": "P-1", "property": "magnetic ground state among collinear orders", "method": {"name": "r²SCAN+U (U = 1.7 eV on Mn)", "program": "dft", "known_error": "On oxides and halides with a U in our tests, it told rightly whether a magnet has a net moment or is an antiferromagnet in 158 of 184, missed measured ordered moments by 0.3 μB on average, and gave an order to 10 of 11 that really have none. Its competing phases and elements may have used any of our builds. Put on one zero, their energies agreed within 0.13 meV per atom in nine of ten, but about one magnetic run in fifty ended in another state."}, "notes": ["The moments are spins alone, and a site's is that within a sphere whose radius is about 0.4 of its atom's shortest bond.", "A label such as Mn4 counts that element's sites, in the structure's order.", "In our tests on five chlorides and bromides, the gap in r²SCAN with a U was up to 1.5 eV too narrow. We have tested no fluoride, whose gap may be several eV too narrow.", "With a U, an order of the d orbitals can distort a crystal far more than it really does."], "caution": "Some of these results are doubtful; see the notes after them.", "values": {"magnetic_order": "ferromagnetic", "kind_of_order_is_decided_in_this_method": true, "net_moment_μB_per_formula_unit": 4.0, "magnetisation_T": 0.9, "site_moments_μB": {"Mn4": 3.32, "Mn3": 3.3, "Mn2": 3.3, "Mn1": 3.32, "F6": 0.03, "F1": 0.03, "F2": 0.03, "F3": 0.03}, "list_of_orders_from_another_structure_or_filling": [{"order": "parallel spins", "energy_meV_per_magnetic_atom": 0}, {"order": "spins opposed in none of the Mn–Mn pairs at 3.66 Å, none at 3.73 Å and half at 3.76 Å", "energy_meV_per_magnetic_atom": 40}, {"order": "spins opposed in all of the Mn–Mn pairs at 3.66 Å, none at 3.73 Å and none at 3.76 Å", "energy_meV_per_magnetic_atom": 103}, {"order": "spins opposed in none of the Mn–Mn pairs at 3.66 Å, all at 3.73 Å and none at 3.76 Å", "energy_meV_per_magnetic_atom": 108}, {"order": "spins opposed in all of the Mn–Mn pairs at 3.66 Å, all at 3.73 Å and all at 3.76 Å", "energy_meV_per_magnetic_atom": 224}]}, "structure": {"cell": {"a": 5.145, "b": 5.341, "c": 7.57, "alpha": 89.69, "beta": 87.96, "gamma": 89.31}, "sites": [["Mn", "1a", 0, 0, 0], ["Mn", "1b", 0, 0, 0.5], ["Mn", "1e", 0.5, 0.5, 0], ["Mn", "1h", 0.5, 0.5, 0.5], ["F", "2i", 0.0953, 0.0168, 0.2665], ["F", "2i", 0.1845, 0.2884, 0.9551], ["F", "2i", 0.2059, 0.3135, 0.5476], ["F", "2i", 0.3017, 0.807, 0.9495], ["F", "2i", 0.309, 0.7956, 0.5465], ["F", "2i", 0.4047, 0.5213, 0.2332]], "relaxed_in": "r²SCAN+U (U = 1.7 eV on Mn)", "starting_structure": "a calculated one from the Materials Project"}, "ground_state": {"method": "r²SCAN+U", "program": "dft", "energy_above_hull_meV_per_atom": 0}, "notes_on_the_results": {"notes": ["By their coarse meshes of k-points, the list's energies can be several meV off.", "The runs in the list of orders had another structure, spin state or filling of the orbitals than the ground state, so their energies don't measure the coupling of its spins.", "The crystal's relaxation moved far from the starting structure.", "The crystal's relaxation began in space group P2_1/m with 16 atoms in the primitive cell, and didn't keep that symmetry.", "The pairs that F bridges at over 140° are Mn–F–Mn at 3.69 to 3.78 Å (147 to 150°).", "This is the lowest state found from 34 collinear starts. The list's distances and energies, per Mn, are from rougher runs with fewer k-points, on one structure from earlier in the search, far from the final one. With the two compared states relaxed and with the full k-points, the best other state (spins opposed in none of the pairs at 3.66 Å, none at 3.73 Å and all at 3.76 Å) lies 13.8 meV per Mn higher. The gap depends on the magnetic order: on the k-points of the final runs in r²SCAN+U, an order with opposed spins at +13.8 meV per Mn has a gap about 1.0 eV wider than the given order's. The list leaves out further states, from +115 up. In the list, the states at 0, +40, +103 and +108 are metals.", "Parallel spins gain 71 meV per Mn by a distortion that changes the crystal's symmetry, to which an opposed order led, and the comparison allows for that.", "The electrons with a U may settle in several states, and this is the lowest that a search found in this cell. The orbitals with a U have less symmetry than the starting structure, and the atoms were free to follow."]}}